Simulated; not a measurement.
{"film": "amorphous In–Ga–Zn oxide (In:Ga:Zn = 2:1:3)", "defect": "one H in an oxygen vacancy", "series": "Single H atoms in oxygen vacancies in amorphous In–Ga–Zn oxide (In:Ga:Zn = 2:1:3), from site to site", "method": "Plane-wave PAW DFT in our DFT code, at the one k-point (¼, ¼, ¼) and at the film's own fixed lattice. r²SCAN found the structures, with the middle of a smooth cutoff at 330 eV in the searches and then at 540 eV. HSE06, DD-PBE0 and HISS are single points at those structures, at 510 eV. DD-PBE0 has 1/ε∞ = 0.26 of exact exchange, by the film's calculated ε∞, and HISS is a double range-separated hybrid. An even number of electrons was relaxed without spin, and then tested for a lower magnetic state in r²SCAN, but in the hybrids only at saddles with a narrow gap. \"HSE06, relaxed\" is no single point, but has each structure converged again in HSE06. At each charge DFT relaxed starting structures about the site, and for a full shell that stayed there a learned potential proposed more. The lowest form at the site was taken, which needn't be the lowest in the cell. Where hops were searched, it then settled, step by step, into any lower minimum that it reaches with its electrons kept, either over less than 0.2 eV or, if that minimum is no hop away, by a way no higher than its lowest hop. Values are for the settled form unless they say otherwise. Only forms with the H on metal were searched, and a hydroxyl beside trapped electrons may lie lower. Further electrons count as the defect's if a metal within 4.2 Å of the H has a good share of them, so their trap may be a new bond beside it. Some starts at −1 moved metals or an O by 1 to 3 Å to make room for one, and how fast such a form arises is unknown. The learned potential followed up only the first round of those starts, and only where that gave a new or lower form. A formation energy has the Fermi level at the conduction edge, counts O from ½O₂ and H from ½H₂ at rest, and has Kumagai and Oba's correction for a charge's images. A level (q/q′) is the Fermi level at which those charges tie. Levels are counted from the same method's conduction edge in the perfect cell, with its atoms at rest, so a negative one is in the gap and a positive one in the band. That edge is at Γ, from a 2×2×2 mesh. Electrons that spread over more than a quarter of the atoms are the band's, and give no value. Atoms' shares and charges, lengths and harmonic wavenumbers are r²SCAN's. A free energy adds the ideal gas and three modes for each atom that comes or goes, and no other change in the film's vibrations or edges. To see whether the glass itself had relaxed, each full shell's form was undone, with any missing O put back in the best of up to 25 holes. A form one hop away wasn't, and may include such a gain. It's the end of one of the lowest few hops, and others may end lower. In, Ga and Zn count as bonded to O within 2.65, 2.35 and 2.5 Å, and to H within 2.45, 2.2 and 2.25. A bond to O is broken or made if it passes that by 0.15 Å on both sides. Coordinates are in Å from the O, the vacant site, the H or the middle of two H.", "film's_making": "The film is modelled by 7 cubic, periodic and stoichiometric cells of 162 atoms, with no surface and no hydrogen of their own. A learned potential cooled each from a melt, at 10 K/ps from 1,900 to 700 K, at no pressure. 3 more of this film's cells were dropped for beginning to crystallise. r²SCAN relaxed the cells to zero pressure, though a cube keeps a shear stress of about 1 GPa, and aged them: it put a vacancy (neutral, and +2) or a proton at each O, or a hydride beside each metal atom, relaxed, undid that and relaxed again, and kept any form that was over 0.04 eV lower with no O–O or metal–metal bond. A wider search can still find lower ones. A sputtered or ALD film isn't made so, and its structure may differ.", "known_errors": "At 34 sites r²SCAN's search was repeated with twice the effort and another seed. Of their 60 forms, 49 kept their energy within 0.05 eV. Seven came out lower, by up to 0.4 eV (about 30% of r²SCAN's gap), and four higher, by up to 0.75. Forms in five compositions were relaxed again in cells eight times as large, in r²SCAN at the lower cutoff and with no new search. Some bare vacancies then gave their electrons to the band, and fell by 0.4 to 1.5 eV (30% of r²SCAN's gap or more), so the small cell can hold forms that a film wouldn't. They were all three neutral ones whose filled level lay within 0.3 eV of the conduction edge, three of 13 from there to 0.7, and seven of nine at +1 within 0.6, but none of 13 deeper forms. With electrons kept at the defect, 39 levels moved by 0.05 eV (root mean square; 4% of that gap), and 81 formation energies by 0.06, but 20 others, in which more than five atoms move over 0.5 Å, by 0.18 (15%). At the same structures, 16 r²SCAN levels differed in VASP by 0.04 eV, and 40 formation energies by 0.07 (root mean squares; 3 and 5% of the gap). From each method's conduction edge, 29 levels lay on average 0.57 eV higher in r²SCAN than in the RPA with G₀W₀'s edge, and 0.40 higher in HSE06 (19 and 14% of G₀W₀'s gap). DD-PBE0's and HISS's differed from the RPA's by 2 and 5% of it (root mean squares), though their gaps are 17% wider. Those tests were made before starts that rearrange the film were added at −1. With about twice the starts, that form's energy then stayed within 0.05 eV at 11 of 16 sites, fell at two, by up to 0.7 eV (about half of r²SCAN's gap), and rose at three, by up to 0.5. In cells eight times as large, 20 forms with two electrons trapped beside one H were relaxed again too. Five of the nine whose filled level lay over r²SCAN's conduction edge or within 0.3 eV of it gave them to the band, but none of 11 deeper ones. With their electrons kept, their levels moved by 0.05 eV (root mean square; 3% of r²SCAN's gap). ", "lab_check": "We found no measured thermodynamic level or formation energy of this defect in an amorphous film, so those and their trends with composition are unchecked. In crystalline ZnO, r²SCAN makes H on an O site a shallow donor, as is observed. Five of hydrogen's harmonic wavenumbers in crystalline ZnO and In₂O₃ were 5.3% from measured ones in r²SCAN (root mean square, with the stretches' anharmonicity taken out), which just misses our bar of 5%. This defect's two were 8% low and 5% high. HSE06's gap of amorphous InGaZnO₄ is 21% under measured ones, and DD-PBE0's and HISS's are 8 to 9% over.", "cell": {"atoms": "In24 Ga12 Zn36 O90", "side_Å": 12.76, "film's_density_g/cm³": 6.06}, "site": "cell 7, site 80 (GaZn2), an O that was chosen at random, apart from its cell's others", "that_O_in_the_perfect_film": {"its_metals_(and_how_many_O_each_has)": "Ga at 1.78 Å (4 O), Zn at 1.88 Å (4 O), Zn at 1.97 Å (4 O)", "Bader_charge_e": -1.29, "electron's_potential_energy_over_the_mean_at_O_eV": 0.37, "atoms_within_3.5_Å_xyz": "O 0.00 0.00 0.00; Ga -0.60 -1.38 -0.96; Zn -0.63 1.32 1.18; Zn 1.63 0.87 -0.69; O 2.59 -0.76 0.15; O 0.03 2.73 -0.12; O -0.59 -2.94 0.03; Zn 1.91 -1.53 1.79; O 0.79 -2.03 -2.11; O -2.28 -1.33 -1.72; O 0.96 1.87 2.34; O -1.43 1.64 -2.45; O 1.69 0.86 -2.75; O 0.38 -1.71 2.97"}, "cell's_gap_eV": {"r²SCAN": 1.11, "HSE06": 2.24, "DD-PBE0": 3.03, "HISS": 3.15, "HSE06, relaxed": 2.29}, "calculated_static_permittivity_in_the_correction": 14.4, "charges": [{"charge": "+1", "starting_structures": "26", "hydrogen_is": "H on metal", "hydrogen": [{"nearest_O_Å": 2.413, "its_metals": "Ga at 1.57 Å (3 O), Zn at 1.99 Å (4 O)", "Bader_charge_e": -0.41}], "from_the_chosen_site_Å": 0.39, "film's_change": {"furthest_move": "O by 1.10 Å", "move_over_0.5_Å": "1 O and 1 Zn", "bonds_broken": "2 Zn–O", "bonds_made": "1 In–O and 1 Zn–O"}, "atoms_within_3.5_Å_xyz": "H 0.00 0.00 0.00; Ga -0.26 -1.28 -0.86; Zn -0.03 1.07 1.67; O 0.52 2.36 0.04; Zn 2.08 1.14 -0.60; O 2.75 -0.59 0.21; O 0.57 -0.63 2.73; O -1.96 -1.36 -1.59; O -0.15 -2.86 0.12; O 1.11 -1.91 -2.01; O -1.05 1.60 -2.32; Zn 2.12 -1.44 1.92; O -1.72 1.92 1.99; Ga -0.78 2.95 -1.13; Zn -3.27 -0.09 -1.04; O 2.08 0.98 -2.61", "H's_wavenumbers_cm⁻¹": [1887, 627, 563], "formation_energy_eV": {"r²SCAN": 2.58, "HSE06": 2.69, "DD-PBE0": 3.05, "HISS": 3.37, "HSE06, relaxed": 2.73}, "of_which_the_images'_correction_in_r²SCAN_eV": 0.1, "a_lower_form_one_hop_away": {"hop": "from H on metal to a hydroxyl", "barrier_in_r²SCAN_eV": 1.04, "formation_energy_eV": {"r²SCAN": 2.51, "HSE06": 2.56, "DD-PBE0": 2.93, "HISS": 3.36, "HSE06, relaxed": 2.59}}, "to_add_for_a_free_energy_eV": {"for its O, against 0.2 bar of O₂": {"100 °C": -0.39}, "for its H, against 0.05 bar of H₂": {"100 °C": 0.3}, "note": "Those two gases can't be in equilibrium together. In H₂, water sets a far lower potential for O, which wasn't calculated."}}, {"charge": "0", "starting_structures": "8, of which 4 gave electrons to the conduction band", "hydrogen_is": "H on metal", "hydrogen": [{"nearest_O_Å": 2.412, "its_metals": "Ga at 1.55 Å (3 O), Zn at 1.98 Å (4 O)", "Bader_charge_e": -0.41}], "trapped_electrons": {"of_the_highest_filled_level": "In with 4 O has 16% (and gains 0.40 e), In with 5 O has 12% (and gains 0.29 e)", "closest_of_those_metals": "In–In at 2.99 Å, against 3.52 in the perfect film"}, "has_settled_at_another_O_site": {"its_metals_(and_how_many_O_each_has)": "Ga at 1.92 Å (4 O), In at 2.06 Å (5 O), In at 2.08 Å (5 O), Zn at 2.33 Å (5 O)", "Bader_charge_e": -1.3, "electron's_potential_energy_over_the_mean_at_O_eV": -0.5}, "from_the_chosen_site_Å": 1.26, "film's_change": {"furthest_move": "O by 2.68 Å", "move_over_0.5_Å": "2 O and 1 Ga", "bonds_broken": "3 In–O and 2 Zn–O", "bonds_made": "2 In–O, 1 Ga–O and 2 Zn–O"}, "trapped_electrons'_Kohn–Sham_level_eV": {"r²SCAN": -0.92, "HSE06": -1.67, "DD-PBE0": -2.42, "HISS": -2.38, "HSE06, relaxed": -1.61}, "formation_energy_eV": {"r²SCAN": 3.64, "HSE06": 3.69, "DD-PBE0": 3.73, "HISS": 4.26, "HSE06, relaxed": 3.68}}, {"charge": "−1", "starting_structures": "68, of which 45 gave electrons to the conduction band, 1 went to another place or bonding and 1 trapped their charge elsewhere in the film", "hydrogen_is": "H on metal", "hydrogen": [{"nearest_O_Å": 2.459, "its_metals": "Ga at 1.55 Å (3 O), Zn at 1.97 Å (4 O)", "Bader_charge_e": -0.42}], "trapped_electrons": {"of_the_highest_filled_level": "In with 4 O has 17% (and gains 0.62 e), In with 5 O has 14% (and gains 0.49 e)", "closest_of_those_metals": "In–In at 2.73 Å, against 3.52 in the perfect film"}, "from_the_chosen_site_Å": 1.15, "film's_change": {"furthest_move": "O by 2.72 Å", "move_over_0.5_Å": "2 O, 2 In and 1 Ga", "bonds_broken": "3 In–O and 2 Zn–O", "bonds_made": "2 In–O, 1 Ga–O and 2 Zn–O"}, "atoms_within_3.5_Å_xyz": "H 0.00 0.00 0.00; Ga -1.09 -0.98 0.49; Zn 1.49 1.18 0.51; O 1.64 1.06 -1.49; O -0.13 2.46 1.06; O 2.28 -0.46 1.34; O -1.58 1.72 -1.34; O -1.75 -0.47 2.11; In 1.37 -1.12 -2.16; O -0.38 -2.68 0.94; O -2.57 -1.27 -0.60; Zn -0.92 1.25 2.54; O -0.50 -0.78 -2.97; In 1.91 -2.49 0.14; Ga -1.33 3.10 -0.18; In 0.18 2.32 -2.47", "H's_wavenumbers_cm⁻¹": [1985, 668, 649], "trapped_electrons'_Kohn–Sham_level_eV": {"r²SCAN": -0.68, "HSE06": -1.39, "DD-PBE0": -2.14, "HISS": -2.01}, "formation_energy_eV": {"r²SCAN": 3.16, "HSE06": 2.82, "DD-PBE0": 2.51, "HISS": 2.93}, "of_which_the_images'_correction_in_r²SCAN_eV": 0.07, "to_add_for_a_free_energy_eV": {"for its O, against 0.2 bar of O₂": {"100 °C": -0.39}, "for its H, against 0.05 bar of H₂": {"100 °C": 0.32}, "note": "Those two gases can't be in equilibrium together. In H₂, water sets a far lower potential for O, which wasn't calculated."}}], "level_(+1/−1)_from_the_conduction_edge_eV": {"r²SCAN": 0.29, "HSE06": 0.07, "DD-PBE0": -0.27, "HISS": -0.22}, "that_level_with_the_lower_forms_one_hop_away_eV": {"r²SCAN": 0.32, "HSE06": 0.13, "DD-PBE0": -0.21, "HISS": -0.21}, "stable_charge_at_the_conduction_edge,_before_any_hop": {"r²SCAN": "+1", "HSE06": "+1", "DD-PBE0": "−1", "HISS": "−1"}, "those_methods_agree_on_it": false, "formation_energy_of_this_site's_vacancy_with_no_H,_before_any_settling_elsewhere,_by_charge_eV": {"+2": {"r²SCAN": 2.93, "HSE06": 3.39, "DD-PBE0": 4.12, "HISS": 4.79, "HSE06, relaxed": 3.45}, "0": {"r²SCAN": 3.29, "HSE06": 3.21, "DD-PBE0": 3.24, "HISS": 3.75, "HSE06, relaxed": 3.2}}, "energy_of_filling_it_from_H₂,_for_each_H,_with_electrons_at_the_conduction_edge_eV": {"from charge 0 to +1": {"r²SCAN": -0.71, "HSE06": -0.52, "DD-PBE0": -0.19, "HISS": -0.38, "HSE06, relaxed": -0.48}, "from charge +2 to +1": {"r²SCAN": -0.35, "HSE06": -0.7, "DD-PBE0": -1.07, "HISS": -1.42, "HSE06, relaxed": -0.72}}, "notes": ["At charge 0, the program warns of unconfirmed_state in r²SCAN, HSE06, DD-PBE0 and relaxed HSE06.", "At charge −1, relaxing in HSE06 led to another structure, with a move of 0.9 Å, so that has no value.", "At charge −1, the film doesn't go back once the defect is undone, but in r²SCAN stays 0.25 eV over where it began."], "note_on_the_runs": "A run of rough relaxations has up to four, with the time of all and the steps of the longest.", "run_times": ["rough r²SCAN relaxations of a search, in our DFT code, 43 runs (162 atoms): 70 to 1,691 s each on 4 vCPUs (AMD EPYC, Intel Xeon).", "relaxations with a learned potential, and not DFT, 2 runs (162 atoms): 5 to 6 s each on one shared H100.", "r²SCAN relaxation and single point, in our DFT code, 4 runs (162 atoms): 163 to 1,877 s each on 8 vCPUs (AMD EPYC, Intel Xeon).", "single points in HSE06, DD-PBE0, HISS, with the search for lower states, in our DFT code (162 atoms): 1,838 s on 16 vCPUs (Intel Xeon).", "HSE06 relaxation and single point, in our DFT code (162 atoms): 1,106 s on 16 vCPUs (Intel Xeon).", "r²SCAN force constants by finite differences, in our DFT code, 3 runs (162 atoms): 206 to 350 s each on 8 vCPUs (Intel Xeon).", "single points in HSE06, DD-PBE0, HISS, with the search for lower states, in our DFT code, 3 runs (162 atoms): 45 to 137 s each on one H100.", "HSE06 relaxation and single point, in our DFT code, 2 runs (162 atoms): 29 to 79 s each on one H100.", "the molecule O₂ in each method, in our DFT code (2 atoms): 46 s on one H200.", "the molecule H₂ in each method, in our DFT code (2 atoms): 46 s on one H200.", "rough r²SCAN relaxations of a search, in our DFT code (162 atoms): 7 s on one H200.", "r²SCAN relaxation and single point, in our DFT code (162 atoms): 12 s on one H200.", "HSE06 relaxation and single point, in our DFT code (162 atoms): 19 s on one H200.", "single points in r²SCAN, HSE06, DD-PBE0, HISS, with the search for lower states, in our DFT code (162 atoms): 110 s on one H200.", "single points in HSE06, with the search for lower states, in our DFT code (162 atoms): 32 s on one H200."]}